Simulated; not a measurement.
{"formula": "Ca2SnS4", "space_group": "Pnma", "property": "electronic permittivity and Born charges", "method": {"name": "HSE06 perturbation theory, with the ions held, on the structure from r²SCAN+rVV10", "program": "dft", "known_error": "In our tests of HSE06 on 19 crystals without moments, the electronic permittivity was typically 2% from the measured one, and at worst 35% too low."}, "notes": ["Those differ slightly, which adds to the error of any difference between the runs, and can by itself fail a check.", "The indices and the reflectance, at normal incidence, hold well below the gap and above the vibrations, and the polarisability is by Clausius and Mossotti's relation. A single permittivity is a mean over directions, and the single index and the reflectance follow from the mean electronic permittivity. The principal indices are listed lowest first, and the birefringence is their spread.", "Tensors have x along a and y in the plane of a and b, and a Born tensor is that of the atom at its site's listed position, with a row for each direction of the field. An element's sites are numbered in the structure's order.", "The structure's stability wasn't tested in HSE06.", "The values leave out spin–orbit coupling.", "The remaining notes are on the crystal's structure and ground state.", "The gap in r²SCAN+rVV10 is typically 20 to 30% too narrow, by our tests."], "caution": "Some of these results are doubtful; see the notes after them.", "values": {"electronic_permittivity": 4.25, "refractive_index": 2.06, "principal_refractive_indices": [2.018, 2.022, 2.145], "birefringence": 0.127, "reflectance_below_the_gap": 0.12, "electronic_polarisability_Å3_per_formula_unit": 23.0, "electronic_permittivity_tensor": [[4.07, 0, 0], [0, 4.09, 0], [0, 0, 4.6]], "born_charges_e": [{"site": "Ca1", "mean": 2.24, "tensor": [[1.8, -0.63, 0.21], [-0.5, 2.32, -0.38], [-0.12, 0.14, 2.61]]}, {"site": "Ca2", "mean": 2.48, "tensor": [[2.81, 0, 0.12], [0, 2.42, 0], [-0.16, 0, 2.23]]}, {"site": "Sn", "mean": 2.82, "tensor": [[2.47, 0, -0.01], [0, 2.66, 0], [-0.02, 0, 3.34]]}, {"site": "S1", "mean": -1.87, "tensor": [[-2.25, 0, -0.02], [0, -1.51, 0], [0.15, 0, -1.84]]}, {"site": "S2", "mean": -1.92, "tensor": [[-1.5, 0, -0.04], [0, -1.47, 0], [-0.06, 0, -2.77]]}, {"site": "S3", "mean": -1.88, "tensor": [[-1.66, 0.24, 0.02], [0.28, -2.21, 0.02], [-0.04, 0.13, -1.78]]}]}, "structure": {"cell": {"a": 13.862, "b": 8.155, "c": 6.542}, "sites": [["Ca", "4a", 0, 0, 0], ["Ca", "4c", 0.2284, 0.25, 0.4908], ["Sn", "4c", 0.4071, 0.25, 0.915], ["S", "4c", 0.0653, 0.25, 0.7393], ["S", "4c", 0.407, 0.25, 0.2766], ["S", "8d", 0.1695, 0.5212, 0.2485]], "relaxed_in": "r²SCAN+rVV10", "starting_structure": "a calculated one from the Materials Project"}, "ground_state": {"method": "r²SCAN+rVV10", "program": "dft", "energy_above_hull_meV_per_atom": 22, "magnetic_order": "none"}, "notes_on_the_results": {"notes": ["The field's k-mesh was a little too coarse. So HSE06's response is corrected by two thirds of the change that r²SCAN shows from that mesh to a converged one, since HSE06's electronic permittivity changed by about that share in our tests. Uncorrected, the mean electronic permittivity is 4.21."]}, "run_times": {"this_property": ["HSE06 single point (28 atoms, 8 k-points): 39 s on 16 vCPUs (AMD EPYC).", "HSE06 DFPT permittivity and Born charges with their ground state (28 atoms, 8 k-points): 22 min on 32 vCPUs (AMD EPYC).", "r²SCAN DFPT permittivity and Born charges with their ground state (28 atoms, 8 k-points): 2.1 min on 16 vCPUs (AMD EPYC).", "r²SCAN DFPT permittivity and Born charges with their ground state (28 atoms, 24 k-points, further k-points of its own for the field's response): 71 s on 16 vCPUs (AMD EPYC).", "Together these used 13 vCPU-hours."]}}